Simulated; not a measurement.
{"formula": "Na3Sb", "space_group": "P6_3/mmc", "property": "the gap and the moments in HISS, a hybrid with two range separations", "method": {"name": "a middle-range hybrid, starting from the crystal as relaxed in r²SCAN+rVV10", "program": "dft", "run_in": "HISS", "in_general": "HISS has exact exchange only at middle range (Lucero et al., 2012). Spin–orbit coupling and zero-point motion are left out. Allowing for those, in our tests it usually beat HSE06 in main-group semiconductors above 1.5 eV (tetrahedral ones mostly within 0.3), copper and silver halides, and wide-gap ionic crystals, though there it stays too narrow. Narrower gaps were too wide, and transition-metal oxides' by up to 3 eV. The DFT code gives the levels and the moments, and our own scripts find the band edges among them.", "caveats": ["The authors of HISS fitted its three parameters partly to the band gaps of a small set of solids, and this crystal may have been among them."]}, "notes": ["The DFT code calculated the crystal as relaxed in r²SCAN+rVV10, with no atom moved, in HISS, which has exact exchange only at middle range, on PBE: at most 36%, where two electrons are 0.8 Å apart, and none where they meet or are far apart."], "structure": {"cell": {"a": 5.305, "c": 9.436}, "sites": [["Na", "2b", 0, 0, 0.25], ["Na", "4f", "1/3", "2/3", 0.5832], ["Sb", "2c", "1/3", "2/3", 0.25]], "relaxed_in": "r²SCAN+rVV10", "starting_structure": "a measured one from the Crystallography Open Database"}, "values": {"band_gap_by_HISS_in_eV": 1.34, "excess_of_the_least_direct_gap_over_the_band_gap_by_HISS_in_eV": 0}, "notes_on_the_results": {"notes": ["Band gap (HISS): 1.34 eV, direct, at Γ. r²SCAN+rVV10's own gap is 0.98 eV, and direct."]}, "run_times": {"this_calculation": ["HISS single point with band energies (8 atoms, 75 k-points, bands at 3 k-points): 32 s on 16 vCPUs (Intel Xeon)."]}}